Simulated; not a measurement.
{"formula": "Ce2Pd3Si3", "space_group": "Pmmn", "property": "a calculation that gave no result", "of": {"calculation": "small strains"}, "method": {"name": "small strains, for the crystal as relaxed in r²SCAN", "program": "The DFT code for the ground state"}, "notes": ["The remaining notes are on the crystal's structure and ground state.", "r²SCAN leaves the 4f electron of trivalent Ce at the Fermi level, which can make an insulator a metal. A partly filled 4f shell has several states in r²SCAN, and a calculation can end in one that is up to 0.1 eV per atom above the lowest.", "r²SCAN can give a metal moments that are too large, or that the real one lacks, and can choose the wrong order."], "structure": {"origin_choice": 2, "cell": {"a": 4.236, "b": 4.188, "c": 17.288}, "sites": [["Ce", "2a", 0.25, 0.25, 0.1475], ["Ce", "2b", 0.25, 0.75, 0.6455], ["Pd", "2a", 0.25, 0.25, 0.5027], ["Pd", "2a", 0.25, 0.25, 0.7846], ["Pd", "2b", 0.25, 0.75, 0.9978], ["Si", "2a", 0.25, 0.25, 0.9254], ["Si", "2b", 0.25, 0.75, 0.2878], ["Si", "2b", 0.25, 0.75, 0.4255]], "relaxed_in": "r²SCAN", "starting_structure": "a calculated one from the Open Quantum Materials Database"}, "ground_state": {"method": "r²SCAN", "program": "dft", "energy_above_hull_meV_per_atom": 0, "magnetic_order": "antiferromagnetic"}, "notes_on_the_results": {"notes": ["A strained cell's electrons did not reach self-consistency."]}, "run_times": {"this_calculation": ["r²SCAN relaxation in a fixed cell for the elastic constants, with its SCF unconverged, 7 runs (32 atoms, 192 k-points, spin-polarised): 38 to 69 min each on 16 vCPUs (AMD EPYC), summing to 5.9 h."]}}